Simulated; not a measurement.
{"formula": "BaAg2GeSe4", "space_group": "I222", "property": "point defect", "of": {"defect": "N on Se's site"}, "method": {"name": "HSE06 supercell at one k-point, with the atoms held where r²SCAN+rVV10 left them after a search in PBEsol, and corrected for its size", "program": "VASP 6.6.1, with our DFT code for the band gap and the permittivities, and pydefect 0.10.1 for the correction", "known_error": "Only two deep acceptors' levels were checked, which were 0.06 and 0.13 eV deeper than measured."}, "notes": ["Only the nearest neighbours are listed, so longer bonds may be left out.", "A shallow level's depth isn't the hybrid's own, since the model takes its mass and permittivity from the study in r²SCAN.", "The remaining notes are on the crystal's structure and ground state.", "r²SCAN+rVV10 puts Cu's and Ag's filled d levels too high, so such a compound's gap is typically 0.6 to 1.1 eV too narrow, and can close."], "caution": "Some of these results are doubtful; see the notes after them.", "values": {"host_band_gap_eV": 0.92, "stable_charges": [0, -1], "transition_levels": [{"charges": "0/-1", "above_valence_band_eV": 0.04, "below_conduction_band_eV": 0.89, "kind": "shallow acceptor"}]}, "structure": {"cell": {"a": 7.05, "b": 7.276, "c": 8.221}, "sites": [["Ag", "4i", 0, 0, 0.3148], ["Ba", "2b", 0.5, 0, 0], ["Ge", "2d", 0, 0.5, 0], ["Se", "8k", 0.1927, 0.3081, 0.8377]], "relaxed_in": "r²SCAN+rVV10", "starting_structure": "a measured one from the Crystallography Open Database"}, "ground_state": {"method": "r²SCAN+rVV10", "program": "our DFT code", "energy_above_hull_meV_per_atom": 0, "magnetic_order": "none"}, "notes_on_the_results": {"notes": ["Charges from +1 to −1 were calculated, in a supercell of 48 atoms whose images lie 11.0 Å apart. There, at one mean-value k-point, away from Γ, VASP relaxed six defect structures with PBEsol, and then, with r²SCAN+rVV10, the best at each charge that the defect held. A relaxation stops, often at its first step in the second functional, once it is predicted to gain under 4 meV more in the first or 8 meV in the second, and that gain is counted. One that runs out of steps may have up to 50 meV left. The size correction (after Kumagai and Oba) uses a static permittivity of 10.3 to 14.1 by axis, from our DFT code's perturbation theory with r²SCAN. That functional gives this crystal a direct gap of only 0.42 eV, so the permittivity is a rough one, from a coarse k-mesh that avoids the points of high symmetry.", "VASP then ran HSE06 on two of the defect's structures and on the perfect cell, with the atoms held. Those are the states that were stable in r²SCAN or might become so, and the hybrid hasn't tested any other charge. The valence-band top is the perfect cell's highest level, moved by r²SCAN's step from its k-point to the true top, and the gap of 0.9 eV is HSE06's by our DFT code.", "As the Fermi level rises through the gap, the defect's charge goes from 0 to −1. (0/−1) is shallow: no deeper state of its hole was found, and a hydrogen-like model with a calculated band mass of 0.37 free-electron masses binds it by roughly 0.036 eV. No positive state was found to be stable in the gap.", "Counting from the valence-band top, the study from r²SCAN+rVV10's energies, in the same gap, has (0/−1) shallow, about 0.036 eV from the valence-band top by a hydrogen-like model.", "At a charge of −1, it has 1 Ge at 1.79 Å and 1 Ag at 2.19 Å, where Se had 1 Ge at 2.36 Å and 2 Ag at 2.58 to 2.91 Å, and lies 0.3 Å off the site, and one Ba atom has moved 0.8 Å towards the defect's site.", "In HSE06 some of the charge is in a band at a charge of 0, so that state is left out.", "These further numbers aren't settled. A state at a charge of 0 isn't counted, since some of the charge is in a band. If it is counted, then by HSE06's own states, at 0 and −1, (0/−1) lies 0.20 eV inside the valence band. The energy of so spread a hole depends on the cell. At its one k-point, the perfect crystal's highest filled level lies 0.42 eV below the valence-band top, and the hole gains up to 0.10 eV by exchange with itself."]}, "run_times": {"this_property": ["Our DFT code, r²SCAN single point, 2 runs (8 atoms): 8 s (4×4×4 k-mesh) and 15 s (192 k-points) on 4 vCPUs (AMD EPYC).", "Our DFT code, r²SCAN single point with band energies, 3 runs (8 atoms): from 12 s (108 k-points, bands at 4 k-points) to 30 s (108 k-points, bands at 95 k-points) on 4 vCPUs (AMD EPYC), summing to 55 s.", "Our DFT code, HSE06 single point with band energies (8 atoms, 4×4×4 k-mesh, bands at 1 k-point): 70 s on 16 vCPUs (AMD EPYC).", "Our DFT code, HSE06 single point (8 atoms, 4×4×4 k-mesh): 31 s on 16 vCPUs (AMD EPYC).", "Our DFT code, r²SCAN DFPT permittivity and Born charges with their ground state (8 atoms, 45 k-points): 7.3 min on 4 vCPUs (AMD EPYC).", "Our DFT code, r²SCAN DFPT Γ-point phonons with their ground state (8 atoms, 45 k-points): 8.6 min on 16 vCPUs (AMD EPYC).", "pydefect, finite-size charge corrections, 6 runs: 2 s each on 4 vCPUs, summing to 12 s.", "Its runs, timed or not, include those on the perfect crystal, and the semilocal search for the defect's structures."]}}